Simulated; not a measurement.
{"formula": "Rb2CuNiO4", "space_group": "Fdd2", "property": "electric field gradients and quadrupole couplings", "method": {"name": "r²SCAN+U (U = 3 eV on Cu and 2.4 eV on Ni)", "program": "our DFT code", "known_error": "In our tests on 74 crystals, none a known magnet or with a U, 83 quadrupole couplings lay typically 10% from the measured ones, but small ones can be far off, and in four salts with nearly degenerate d orbitals Fe's Mössbauer splittings were mostly 1.6 to 3 times too large."}, "notes": ["The gradients are for atoms at rest. Vzz is the tensor's principal value of largest size. A coupling is the size of eQVzz/h, for the isotope's tabulated quadrupole moment Q (Stone, IAEA, INDC(NDS)-0833, 2021). A site's number counts its element's sites in the structure's order.", "The gradient at Ni is less sure than the known error says. In our repeats of gradients over 0.3 × 10²¹ V/m² that passed our other checks, our DFT code's and VASP's sizes differed by over a quarter at 17 of 48 sites of Ni and 12 of 44 of Ir, against 4% of all others.", "The gradients are those of the magnetic state, whose order, uneven filling of the orbitals or slight distortion can give a site a gradient or an asymmetry that the structure's symmetry forbids. Where it makes a site's atoms differ, the largest is given. An NQR line leaves out the hyperfine field of that order, which would split it.", "The remaining notes are on the crystal's structure and ground state.", "In our tests on oxides, the gap in r²SCAN with a U missed measured ones by 0.5 eV on average, and was about as often too wide as too narrow.", "r²SCAN+U can choose the wrong magnetic order, or give one to a crystal that really has none.", "With a U, an order of the d orbitals can distort a crystal far more than it really does."], "caution": "Some of these results are doubtful; see the notes after them.", "values": {"sites": {"Rb1": {"Vzz_1e21_V_per_m2": 7.36, "asymmetry": 0.62, "isotope": "87Rb", "quadrupole_coupling_size_MHz": 23.8, "highest_NQR_line_MHz": 12.6}, "Rb2": {"Vzz_1e21_V_per_m2": 6.15, "asymmetry": 0.67, "isotope": "87Rb", "quadrupole_coupling_size_MHz": 19.8, "highest_NQR_line_MHz": 10.6}, "Cu": {"Vzz_1e21_V_per_m2": -7.82, "asymmetry": 0.39, "Vzz_axis": "along c", "isotope": "63Cu", "quadrupole_coupling_size_MHz": 41.6, "highest_NQR_line_MHz": 21.3}, "Ni": {"Vzz_1e21_V_per_m2": -13.9, "asymmetry": 0.57, "isotope": "61Ni", "quadrupole_coupling_size_MHz": 54.3, "highest_NQR_line_MHz": 28.6}, "O1": {"Vzz_1e21_V_per_m2": -5.47, "asymmetry": 0.93, "isotope": "17O", "quadrupole_coupling_size_MHz": 3.39, "highest_NQR_line_MHz": 0.905}, "O2": {"Vzz_1e21_V_per_m2": -9.97, "asymmetry": 0.43, "isotope": "17O", "quadrupole_coupling_size_MHz": 6.17, "highest_NQR_line_MHz": 1.79}}}, "structure": {"cell": {"a": 5.368, "b": 13.42, "c": 18.744}, "sites": [["Rb", "8a", 0, 0, 0], ["Rb", "8a", 0, 0, 0.3354], ["Cu", "8a", 0, 0, 0.1672], ["Ni", "8a", 0, 0, 0.6658], ["O", "16b", 0.0048, 0.3394, 0.9209], ["O", "16b", 0.0045, 0.3425, 0.413]], "relaxed_in": "r²SCAN+U (U = 3 eV on Cu and 2.4 eV on Ni)", "starting_structure": "a calculated one from the Alexandria database"}, "ground_state": {"method": "r²SCAN+U", "program": "our DFT code", "energy_above_hull_meV_per_atom": 105, "magnetic_order": "antiferromagnetic"}, "notes_on_the_results": {"notes": ["By Löwdin's projections, Cu's d orbitals hold 9.19 electrons, and dxy + dx²−y² − (dxz + dyz)/2 − dz² is −0.66, with z along the axis of Vzz. These counts move charge from anions to cations, so they compare only between sites with like neighbours, and to about 0.03 electron. A positive imbalance makes Vzz more positive, but uneven p orbitals, which aren't counted, often outweigh it.", "Where the asymmetry is near 1, Vzz's sign and axis say little.", "The remaining notes are on the crystal's structure and ground state.", "The crystal's structure is within 0.1 Å of space group Fddd.", "The crystal's relaxation began in space group Fddd with 16 atoms in the primitive cell, and didn't keep that symmetry.", "The electrons with a U may settle in several states, and this is the lowest that a search found in this cell."]}, "run_times": {"this_property": ["Our DFT code, r²SCAN+U single point with electric field gradients (32 atoms, 80 k-points, spin-polarised): 5.6 min on 16 vCPUs (Intel Xeon).", "Our DFT code, r²SCAN+U single point (32 atoms, 80 k-points, spin-polarised): 2.4 min on 16 vCPUs (AMD EPYC).", "Together these used 2.1 vCPU-hours."]}}